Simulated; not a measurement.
{"formula": "K3Mn2SnBr9", "space_group": "P-3m1", "property": "orbital make-up of the electronic states", "method": {"name": "r²SCAN+U+rVV10 (U = 1.7 eV on Mn), with Löwdin's projections of the states", "program": "our DFT code", "known_error": "In our tests on eleven compounds of Cr to Ni, VASP's U, which acts on other orbitals than our DFT code's, gave the d states 1 to 9 points more of the valence edge, in one made the lowest empty state another band's, and moved the d states' centre up by up to 0.4 eV and the anion's p down by up to 0.6 in the five where those were compared, while another choice of orbitals often changes a share by 10 to 60% of itself."}, "notes": ["Our DFT code projects the states on free atoms' orbitals, made orthogonal by Löwdin's method, and our own script averages over energy, so counts and shares are approximate.", "A shell's centre is the mean energy of the middle 80% of its filled states, over all its element's atoms, and its marks are the means around their 10% and 90% points. Its count includes its share of the bonds, so a formally empty shell has one too.", "Energies are from the valence-band top, and states are counted down to −12 eV, or −17 for K 3p, Sn 5s, Sn 5p and Br 4p. A shell may have gaps between its marks, so its centre is a mean and needn't be a level. Weight in a distant band can pull a mark far out, and the centre too.", "The U lowers the filled states of the shell that it acts on and raises the empty ones, so these figures depend on its size.", "The shares of the highest filled and the lowest empty state are means over any states that are degenerate with them. Those within 0.3 eV can differ, since a flatter band nearby can outweigh that state.", "The rest of the states lies in shells that aren't named, such as most elements' outer s, or in no orbital, as between the atoms. At the lowest empty state it is so large that the named shells are a poor description. Most metals' empty p shells aren't projected on, so their neighbours' counts and shares take in part of that weight.", "These states are calculated without spin–orbit coupling, which would split Br 4p and Sn 5p.", "The remaining notes are on the crystal's structure and ground state.", "In our tests on five chlorides and bromides, the gap in r²SCAN with a U was up to 1.5 eV too narrow.", "r²SCAN+U+rVV10 can choose the wrong magnetic order, or give one to a crystal that really has none."], "caution": "The crystal's structure or ground state is in some doubt; see the notes after the results.", "values": {"filled_shells": {"K 3p": {"electrons_per_atom": 6.0, "centre_eV": -13.67, "lower_mark_eV": -13.7, "upper_mark_eV": -13.6}, "Mn 3d": {"electrons_per_atom": 5.2, "centre_eV": -3.86, "lower_mark_eV": -4.8, "upper_mark_eV": -1.8}, "Sn 5s": {"electrons_per_atom": 1.9, "centre_eV": -4.97, "lower_mark_eV": -8.2, "upper_mark_eV": -0.2}, "Sn 5p": {"electrons_per_atom": 1.5, "centre_eV": null, "lower_mark_eV": null, "upper_mark_eV": -2.0}, "Br 4p": {"electrons_per_atom": 5.6, "centre_eV": -2.45, "lower_mark_eV": -4.4, "upper_mark_eV": -1.3}}, "shares_within_0.3_eV_of_the_valence_band_top_percent": {"Br 4p": 58, "Sn 5s": 26, "Mn 3d": 11, "Sn 5p": 1, "the rest": 4}, "shares_within_0.3_eV_of_the_conduction_band_bottom_percent": {"Sn 5p": 37, "Mn 3d": 24, "Br 4p": 5, "the rest": 34}, "shares_of_the_highest_filled_state_percent": {"Br 4p": 61, "Sn 5s": 26, "Mn 3d": 8, "Sn 5p": 1, "the rest": 3}, "shares_of_the_lowest_empty_state_percent": {"Sn 5p": 42, "Mn 3d": 2, "Br 4p": 2, "the rest": 54}}, "structure": {"cell": {"a": 7.64, "c": 9.656}, "sites": [["K", "1a", 0, 0, 0], ["K", "2d", "1/3", "2/3", 0.2915], ["Mn", "2d", "1/3", "2/3", 0.841], ["Sn", "1b", 0, 0, 0.5], ["Br", "3e", 0.5, 0, 0], ["Br", "6i", 0.1705, 0.8295, 0.6854]], "relaxed_in": "r²SCAN+U+rVV10 (U = 1.7 eV on Mn)", "starting_structure": "a calculated one from the Alexandria database"}, "ground_state": {"method": "r²SCAN+U+rVV10", "program": "our DFT code", "energy_above_hull_meV_per_atom": 79, "magnetic_order": "antiferromagnetic"}, "notes_on_the_results": {"notes": ["Part of Sn 5p lies far down, among the s bands, which pull its lower mark down to −14.7 eV, and can pull its centre too, which comes out at −5.34 eV, so neither is given as a value.", "The highest energy at which K 3p holds most of the states is −13.57 eV, and the next band begins 6.35 eV above that.", "The remaining notes are on the crystal's structure and ground state.", "In rougher runs, whose k-points may differ, another magnetic order lies only 2.3 meV per Mn above the one that is given, and has a gap in r²SCAN+U+rVV10 that is about 0.4 eV narrower."]}, "run_times": {"this_property": ["Our DFT code, r²SCAN+U+rVV10 single point with density of states (15 atoms, 48 k-points, 486-point k-mesh for the density of states, spin-polarised): 2.7 min on 16 vCPUs (Intel Xeon)."]}}